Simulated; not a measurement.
{"formula": "SrLaAgSe2S", "space_group": "Cmcm", "property": "point defect", "of": {"defect": "N on S's site"}, "method": {"name": "HSE06 supercell at one k-point, with the atoms held where r²SCAN+rVV10 left them after a search in PBEsol, and corrected for its size", "program": "VASP 6.6.1, with our DFT code for the band gap and the permittivities, and pydefect 0.10.1 for the correction", "known_error": "Only two deep acceptors' levels were checked, which were 0.06 and 0.13 eV deeper than measured; it binds localised holes less deeply than our study in r²SCAN, by up to 2 eV in the widest gaps."}, "notes": ["Charges from +1 to −1 were calculated, in a supercell of 60 atoms whose images lie 10.8 Å apart. There, at one mean-value k-point, away from Γ, VASP relaxed eight defect structures with PBEsol, and then, with r²SCAN+rVV10, the best at each charge that the defect held. A relaxation stops, often at its first step in the second functional, once it is predicted to gain under 4 meV more in the first or 8 meV in the second, and that gain is counted. One that runs out of steps may have up to 50 meV left. The size correction (after Kumagai and Oba) uses a static permittivity of 12.6 to 18.0 by axis.", "Only the nearest neighbours are listed, so longer bonds may be left out.", "The remaining notes are on the crystal's structure and ground state.", "r²SCAN+rVV10 puts Cu's and Ag's filled d levels too high, so such a compound's gap is typically 0.6 to 1.1 eV too narrow, and can close."], "caution": "Some of these results are doubtful; see the notes after them.", "structure": {"cell": {"a": 4.251, "b": 13.63, "c": 10.77}, "sites": [["Ag", "4c", 0, 0.4772, 0.25], ["Sr", "4c", 0, 0.7426, 0.25], ["La", "4a", 0, 0, 0], ["Se", "8f", 0, 0.352, 0.065], ["S", "4c", 0, 0.0852, 0.25]], "relaxed_in": "r²SCAN+rVV10", "starting_structure": "a calculated one from the Open Quantum Materials Database"}, "values": {"host_band_gap_eV": 2.31, "stable_charges": [0, -1], "further_charges_may_be_stable": true, "transition_levels": [{"charges": "0/-1", "above_valence_band_eV": 0.31, "below_conduction_band_eV": 2.01}]}, "ground_state": {"method": "r²SCAN+rVV10", "program": "our DFT code", "energy_above_hull_meV_per_atom": 26, "magnetic_order": "none"}, "notes_on_the_results": {"notes": ["VASP then ran HSE06 on three of the defect's structures and on the perfect cell, with the atoms held. Those are the states that were stable in r²SCAN or might become so, and the hybrid hasn't tested any other charge. The valence-band top is the perfect cell's highest level, moved by r²SCAN's step from its k-point to the true top, and the gap of 2.3 eV is HSE06's by our DFT code.", "As the Fermi level rises through the gap, the defect's charge goes from 0 to −1. (0/−1) lies 0.31 eV above the valence-band top and 2.01 eV below the conduction-band bottom. No positive state was found to be stable in the gap (but no starting structure put a second hole into the first one's distortion).", "Counting from the valence-band top, the study from r²SCAN+rVV10's energies, in the same gap, has (0/−1) at 0.36 eV. That study's energy at a charge of 0 isn't plain r²SCAN's, whose self-interaction tends to spread a carrier. The trapped hole's energy is taken from its orbital, as calculated in the same structure without that carrier.", "At a charge of −1, it has 2 Ag at 2.42 Å, 2 La at 2.49 Å and 2 Sr at 2.82 Å, where S had 2 Ag at 2.59 Å, 2 La at 2.93 Å and 2 Sr at 3.02 Å. At a charge of 0, with one unpaired electron and 65% of the atoms' spin on one N, it has 2 Ag at 2.24 Å, 2 La at 2.60 Å and 2 Sr at 3.18 Å, where S had 2 Ag at 2.59 Å, 2 La at 2.93 Å and 2 Sr at 3.02 Å, and lies 0.3 Å off the site.", "With self-interaction taken out, the study in r²SCAN traps a hole 0.36 eV from the valence-band top, at a charge of 0. Methods can differ by half an eV or more on such a carrier, even on one structure.", "Much of the conduction-band bottom lies on La, whose 4f levels r²SCAN+rVV10 misplaces, so the defect's levels are less sure than usual."]}, "run_times": {"this_property": ["Our DFT code, r²SCAN single point, 2 runs (12 atoms): 12 s (48 k-points) and 20 s (144 k-points) on 4 vCPUs (AMD EPYC).", "Our DFT code, r²SCAN single point with band energies, 2 runs (12 atoms, 48 k-points): 16 s (bands at 16 k-points) and 19 s (bands at 52 k-points) on 4 vCPUs (AMD EPYC).", "Our DFT code, HSE06 single point with band energies (12 atoms, 48 k-points, bands at 2 k-points): 2.5 min on 16 vCPUs (AMD EPYC).", "Our DFT code, r²SCAN single point with band energies (12 atoms, 96 k-points, bands at 4 k-points): 20 s on 4 vCPUs (AMD EPYC).", "Our DFT code, r²SCAN DFPT Γ-point phonons, permittivity and Born charges with their ground state (12 atoms, 81 k-points, further k-points of its own for the field's response): 72 s on 16 vCPUs (AMD EPYC).", "pydefect, finite-size charge corrections, 15 runs: 2 to 4 s each on 4 vCPUs, summing to 38 s.", "Its runs, timed or not, include those on the perfect crystal, and the semilocal search for the defect's structures."]}}